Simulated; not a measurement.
{"formula": "Si3P4", "space_group": "P-43m", "property": "point defect", "of": {"defect": "Ti on Si's site"}, "method": {"name": "r²SCAN supercell at one k-point, searched from several starting structures in PBEsol, corrected for its size, and set against HSE06's band edges", "program": "VASP 6.6.1, with our DFT code for the band edges and the permittivity, and pydefect 0.10.1 for the correction", "known_error": "Twenty-nine levels of Ti to Cu, nearly all in tetrahedral semiconductors, were 0.2 eV from measured ones on average, but both in gaps of over 3.5 eV were 0.8 too high; formation energies were 0.5 eV off for Schottky and Frenkel pairs, nearly all in halides, and a like calculation of neutral oxygen vacancies was 0.8 eV off."}, "notes": ["An electron that might trap itself beside it wasn't sought. Only the nearest neighbours are listed, so longer bonds may be left out."], "caution": "Some of these results are doubtful; see the notes after them.", "structure": {"cell": {"a": 5.083}, "sites": [["Si", "3c", 0, 0.5, 0.5], ["P", "4e", 0.2274, 0.2274, 0.2274]], "relaxed_in": "r²SCAN", "starting_structure": "a calculated one from the Alexandria database"}, "values": {"stable_charges": null, "transition_levels": null, "formation_energy_with_fermi_level_at_valence_band_top_eV": null, "formation_energy_with_fermi_level_in_mid_gap_eV": null}, "ground_state": {"method": "r²SCAN", "program": "our DFT code", "energy_above_hull_meV_per_atom": 31, "magnetic_order": "none"}, "notes_on_the_results": {"notes": ["Charges from +2 to −2 were calculated, in a supercell of 56 atoms whose images lie 10.2 Å apart. There, at one mean-value k-point, away from Γ, VASP relaxed 18 defect structures with PBEsol, and then, with r²SCAN, the best at each charge that the defect held. A relaxation stops, often at its first step in the second functional, once it is predicted to gain under 4 meV more in the first or 8 meV in the second, and that gain is counted. One that runs out of steps may have up to 50 meV left. The size correction (after Kumagai and Oba) uses a static permittivity of 13.1.", "The band edges are HSE06's, by our DFT code, 1.0 eV apart. Aligned by the mean electrostatic potential, HSE06's valence-band top lies 0.31 eV below r²SCAN's, and its conduction-band bottom 0.08 eV above r²SCAN's, whose gap is 0.63 eV with the supercell's settings. Unless it is said below, a deep level stays put while those edges move, so its depth changes by that edge's shift.", "The defect's levels aren't settled, since not every starting structure settled in the search for a distortion that traps a hole there.", "What follows is what came out all the same, and none of it is settled. As the Fermi level rises through the gap, the defect's charge goes from 0 to −1. (0/−1) lies 0.88 eV above the valence-band top and 0.13 eV below the conduction-band bottom.", "At a charge of 0, it has 4 P at 2.36 to 2.40 Å, where Si had 4 P at 2.27 Å, and lies 0.3 Å off the site. At a charge of −1, with one unpaired electron and 77% of the atoms' spin on one Ti, it has 4 P at 2.38 to 2.40 Å, where Si had 4 P at 2.27 Å.", "At a charge of +2 it can rearrange, but the best such structure that was found misses being stable by 0.72 eV where it comes nearest: it has 4 P at 2.37 to 2.53 Å, where Si had 4 P at 2.27 Å, and lies 1.0 Å off the site, and one P atom has moved 0.8 Å towards the defect's site.", "Formation energy, not settled: 2.06 eV with the Fermi level in mid-gap (2.06 eV at the valence-band top and 1.93 eV at the conduction-band bottom), under the conditions of growth that favour the defect most, with chemical potentials, counted from the elements at 0 K, of −2.52 eV for Ti and −0.25 eV for Si, in equilibrium with solid SiP from the Materials Project and solid TiP from the Materials Project. These energies put the crystal 31 meV per atom above its competing phases of other formulas, so it is taken as level with them, which narrows the chemical potentials' range or fixes them.", "Where Ti has a partly filled d or f shell, its levels are less sure, since r²SCAN misplaces such a shell. Not every starting structure settled in the search for a distortion that traps a hole at a charge of 0, so a lower state at a charge of +1 may have been missed.", "The remaining notes are on the crystal's structure and ground state.", "At its size, the gap in r²SCAN is typically 20 to 40% too narrow, by our tests, and can be under half the real one."]}, "run_times": {"this_property": ["Our DFT code, r²SCAN single point (7 atoms, 5×5×5 k-mesh): 3 s on 4 vCPUs (Intel Xeon 6975P-C).", "Our DFT code, HSE06 single point with band energies (7 atoms, 108 k-points, bands at 2 k-points): 15 s on 16 vCPUs (AMD EPYC).", "Our DFT code, r²SCAN single point with band energies (7 atoms, 128 k-points, bands at 4 k-points): 4 s on 4 vCPUs (AMD EPYC).", "Our DFT code, r²SCAN DFPT Γ-point phonons, permittivity and Born charges with their ground state (7 atoms, 500 k-points, 14×14×14 k-mesh for the density and further k-points of its own for the field's response): 45 s on 16 vCPUs (AMD EPYC).", "pydefect, finite-size charge corrections, 18 runs: 2 s each on 4 vCPUs (AMD EPYC), summing to 36 s.", "Its runs, timed or not, include those on the perfect crystal, and any on an element, but not those behind its hull of competing phases."]}}